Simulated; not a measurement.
{"property": "core-level binding energies and their shifts (XPS)", "surface": "bare bixbyite In₂O₃(111)", "species": "MoF6 (molybdenum hexafluoride), adsorbed whole. Its Mo is bonded to 1 O of the surface; 2 of its F are each bonded to 1 In of the surface. Within the slab 1 In–O bond opened.", "structure_from": "r²SCAN+rVV10 in our DFT code relaxed it, after a search with a learned potential. It's the lowest structure found in which the adsorbate stays whole, but the search also met a lower product of a reaction. In that functional it lies at -2.13 eV from the clean slab and the free adsorbate.", "series": ["Core levels after adsorption of compounds of Mo on bare bixbyite In₂O₃(111), changing the ligands", "Core levels after adsorption of the compounds MF6 on bare bixbyite In₂O₃(111), changing the central atom M", "Core levels after adsorption of MoF6 on bare oxides, changing the oxide", "Core levels after adsorption of MoF6 on bixbyite In₂O₃(111), changing how the surface is ended"], "slab": "The slab was cut from the bulk crystal, with 3 trilayers, of which the lowest is held. Its back is bare and relaxed. Here its cell has 72 O, 48 In, Mo and 6 F in all, on 1.78 nm², which makes 0.56 of the added species per nm².", "definition": "A binding energy is the energy that takes one electron out of that atom's core shell, with the other electrons relaxed and the nuclei held, as in the main line of an X-ray photoelectron spectrum (XPS). It counts from the clean face's vacuum level, with the substrate's own lines held where they are on the clean face, as spectra are aligned in practice. A measured spectrum counts from the sample's Fermi level, and so lies several eV lower, so it's the distances between the lines here, the substrate's included, that compare with one. A shift is this line less the other, so that a positive one is a higher binding energy. Its initial-state part is the change in the depth of the shell's Kohn–Sham level without a hole, and its final-state part is the rest, which is negative where the hole is better screened. Satellites, multiplets and vibrations are left out.", "method": "Plane-wave PAW DFT in VASP 6.6.1, in r²SCAN, HSE06 and PBEsol, all on that one structure, with a cutoff of 450 eV, real-space projectors, Gaussian smearing of 0.05 eV, the Γ point, and the Coulomb kernel cut off across the vacuum. The PAW files are O, In_d, Mo_sv and F. Each energy is the difference of two self-consistent total energies, with and without the hole (ΔSCF). The hole is spherical and has no spin, and the rest of the core is frozen. The runs have no spin. The electron leaves the slab. Our own classical correction turns the thin slab, with a hole in every cell, into a thick solid with one hole. It treats the hole as a charge in a layered dielectric (after Komsa and Pasquarello, Phys. Rev. Lett. 110, 095505, 2013), whose permittivity is the slab's own answer to a field in r²SCAN. With a hole the bands' fillings are held, with few or no empty bands, so VASP's warnings of too few bands and of their order are expected. The energy is minimised until a step gains under 3 meV, or for at most 16 steps (twice, if those still gain over 30), in PBEsol from the ground state's orbitals, and then in each other functional from the last one's. That aims at the state which grows out of the ground state, though where the hole pulls an empty level down, electrons can drift into it. Charges are Bader's, from critic2, and count the hole's own. They're only a rough guide to a shift, since a hole makes its atom's basin swell, and the border between two atoms of one element moves easily. So a species' gain of Bader electrons overstates what the hole draws from the slab, most of all where its atom is bonded to the surface. A bond here is a distance within about 0.4 Å of the sum of two covalent radii.", "scale": "", "known_errors": "Our lab check was on OH, water and small molecules on oxides, half of them on TiO₂. r²SCAN missed 14 measured shifts between two lines of one element in one sample by 0.30 eV on average, or 11% of their mean size (HSE06 by 0.31 eV and PBEsol by 0.29 eV), and by 1.1 at most, and had the right sign in 14 of the 14 of 0.2 eV or more. It missed 4 distances between lines of unlike elements by 0.34 eV on average, or 0.16% (HSE06 by 0.26 eV and PBEsol by 0.53 eV), and by 0.5 at most. That met our own marks. It had no case like this one, with such a species on this sort of substrate, so these values' errors may be larger. A transition metal's own line in a compound is less sure: r²SCAN missed 6 measured shifts of Ti, Cr, Fe and Co between gases by 0.45 eV on average, or 18% (HSE06 by 0.30 eV). The scale of Mo and In is set in a metallic crystal, and carries over to other materials less well. On such scales r²SCAN's binding energies of gases were off from measurements by -0.1 to +0.1 eV for Sn, -1.2 to -0.3 eV for Ti, -1.1 to -0.3 eV for Cr, +0.3 to +0.4 eV for Fe and +0.2 to +0.9 eV for Co (at most 0.3%), and no other element was tested. A distance between such a line and another element's has that error too, and shifts between like compounds should be surer. On the molecules by which we chose the PAW files, r²SCAN's shifts differed on average from those of all-electron PySCF, whose whole core relaxes, by 0.17 eV for Mo (3%; 4 molecules; 0.04 eV in the final-state part alone), 0.03 eV for F (3%; 8 molecules; 0.01 eV in the final-state part alone), 0.04 eV for In (2%; 3 molecules; 0.08 eV in the final-state part alone) and 0.03 eV for O (2%; 8 molecules; 0.05 eV in the final-state part alone). In tests on a few insulators and semiconductors, a line moved by 0.03 eV on average and 0.16 at most with the holes twice as far apart, at the same coverage (21 holes, in PBEsol); by 0.03 eV on average and 0.10 at most with a thicker slab (9 holes, in PBEsol); by 0.01 eV on average and 0.08 at most with a finer k-mesh (15 holes, in PBEsol); by 0.03 eV on average and 0.13 at most with a cutoff of 600 eV and exact projectors (9 holes, in r²SCAN). Between our thin slabs of one compound, the distance of the substrate's own lines from each other varies by up to about 0.4 eV (0.7 in SrTiO₃). No shift of a surface species from a free molecule was checked against measurements, and such a one also has the error of the face's vacuum level. The lines are for this coverage, and include the field of the species in the other cells. In three PBEsol tests outside metals, a quarter of the coverage moved a line by 0.14 to 0.37 eV, or 14 to 27% of the species' change to the vacuum level. A line also depends on its structure: bonds 0.02 Å shorter moved one molecule's Hf 4f by 0.22 eV.", "doubts_on_the_structure": ["It counts as whole, but has 1 Mo–F bond stretched by over 18%, and so has gone part of the way to a reaction."], "substrate": {"about": "Its own lines are of a hole on one atom near the clean slab's middle, which is only 4 Å under its outermost atoms, moved by their initial-state shifts to the mean of that element's atoms there.", "binding_energy_eV": {"In 3d5/2": {"r²SCAN": 449.37, "HSE06": 449.38, "PBEsol": 449.3}, "O 1s": {"r²SCAN": 534.94, "HSE06": 534.9, "PBEsol": 535.11}}, "standard_deviation_of_those_atoms'_levels_in_r²SCAN_eV": {"In": 0.1, "O": 0.14}, "electronic_permittivity_in_the_slab's_middle_in_r²SCAN": 4.5, "change_of_the_vacuum_level_from_the_clean_face's_in_r²SCAN_eV": 0.87}, "lines": [{"line": "Mo 3d5/2", "atom": "Mo1", "which_is": "Mo in MoF6, bonded to 6 F, and to O of the surface", "atoms_like_it_with_itself": 1, "bond_lengths_ang": {"F": [1.85, 1.85, 1.85, 1.86, 2.09, 2.18], "surface O": [1.82]}, "height_over_the_clean_face's_outermost_heavy_atom_ang": 1.9, "doubt": "Its energy was slow to settle, probably as electrons drifted into a level that the hole pulls down. So every functional's value may include some or all of that transfer, and a measured line may be split, or lie higher. The functionals differ by over 1 eV, which is far more than usual.", "binding_energy_eV": {"r²SCAN": 239.1, "HSE06": 240.22, "PBEsol": 238.52}, "shifts": [{"from": "free MoF6's Mo bonded to 6 F", "eV": {"r²SCAN": -4.57, "HSE06": -4.61, "PBEsol": -4.39}, "initial-state_part_in_r²SCAN_eV": -2.22, "final-state_part_in_r²SCAN_eV": -2.35}], "in_r²SCAN": {"bader_charge_without_and_with_the_hole_e": [3.08, 2.75], "species'_gain_of_bader_electrons_with_the_hole": 0.69, "correction_for_the_hole's_images_already_included_eV": 1.81}}, {"line": "F 1s", "atom": "F2", "which_is": "F in MoF6, bonded to Mo, and to In of the surface", "atoms_like_it_with_itself": 2, "bond_lengths_ang": {"Mo": [2.18], "surface In": [2.17]}, "height_over_the_clean_face's_outermost_heavy_atom_ang": 0.6, "binding_energy_eV": {"r²SCAN": 689.08, "HSE06": 689.01, "PBEsol": 689.03}, "shifts": [{"from": "free MoF6's F bonded to Mo", "eV": {"r²SCAN": -4.06, "HSE06": -4.2, "PBEsol": -4.07}, "initial-state_part_in_r²SCAN_eV": -2.9, "final-state_part_in_r²SCAN_eV": -1.16}], "in_r²SCAN": {"bader_charge_without_and_with_the_hole_e": [-0.73, -0.03], "species'_gain_of_bader_electrons_with_the_hole": 0.21, "range_of_the_like_atoms'_initial-state_shifts_from_this_one_eV": [0.0, 0.29], "correction_for_the_hole's_images_already_included_eV": 1.85}}, {"line": "F 1s", "atom": "F3", "which_is": "F in MoF6, bonded to Mo", "atoms_like_it_with_itself": 4, "bond_lengths_ang": {"Mo": [1.85]}, "height_over_the_clean_face's_outermost_heavy_atom_ang": 2.8, "binding_energy_eV": {"r²SCAN": 689.5, "HSE06": 689.56, "PBEsol": 689.48}, "shifts": [{"from": "free MoF6's F bonded to Mo", "eV": {"r²SCAN": -3.64, "HSE06": -3.65, "PBEsol": -3.62}, "initial-state_part_in_r²SCAN_eV": -2.29, "final-state_part_in_r²SCAN_eV": -1.35}], "in_r²SCAN": {"bader_charge_without_and_with_the_hole_e": [-0.54, 0.06], "species'_gain_of_bader_electrons_with_the_hole": 0.31, "range_of_the_like_atoms'_initial-state_shifts_from_this_one_eV": [-0.06, 0.11], "correction_for_the_hole's_images_already_included_eV": 2.04}}, {"line": "In 3d5/2", "atom": "In4", "which_is": "surface In bonded to 5 O, and to F of the species", "atoms_like_it_with_itself": 2, "bond_lengths_ang": {"O": [2.1, 2.13, 2.15, 2.15, 2.41], "species F": [2.12]}, "height_over_the_clean_face's_outermost_heavy_atom_ang": -1.0, "binding_energy_eV": {"r²SCAN": 449.5, "HSE06": 449.54, "PBEsol": 449.42}, "shifts": [{"from": "the substrate's own line", "eV": {"r²SCAN": 0.14, "HSE06": 0.16, "PBEsol": 0.12}, "initial-state_part_in_r²SCAN_eV": -0.06, "final-state_part_in_r²SCAN_eV": 0.2}], "in_r²SCAN": {"bader_charge_without_and_with_the_hole_e": [1.97, 2.42], "range_of_the_like_atoms'_initial-state_shifts_from_this_one_eV": [0.0, 0.11], "correction_for_the_hole's_images_already_included_eV": 1.71}}, {"line": "O 1s", "atom": "O5", "which_is": "surface O bonded to 2 In, and to Mo of the species", "atoms_like_it_with_itself": 1, "bond_lengths_ang": {"In": [2.32, 2.41], "species Mo": [1.82]}, "height_over_the_clean_face's_outermost_heavy_atom_ang": 0.3, "binding_energy_eV": {"r²SCAN": 536.23, "HSE06": 536.3, "PBEsol": 536.24}, "shifts": [{"from": "the substrate's own line", "eV": {"r²SCAN": 1.29, "HSE06": 1.4, "PBEsol": 1.13}, "initial-state_part_in_r²SCAN_eV": 1.02, "final-state_part_in_r²SCAN_eV": 0.27}], "in_r²SCAN": {"bader_charge_without_and_with_the_hole_e": [-1.07, -0.7], "correction_for_the_hole's_images_already_included_eV": 1.91}}, {"line": "In 3d5/2", "atom": "In6", "which_is": "surface In bonded to 5 O", "atoms_like_it_with_itself": 1, "bond_lengths_ang": {"O": [2.11, 2.12, 2.15, 2.16, 2.2]}, "height_over_the_clean_face's_outermost_heavy_atom_ang": -0.9, "binding_energy_eV": {"r²SCAN": 449.43, "HSE06": 449.46, "PBEsol": 449.38}, "shifts": [{"from": "the substrate's own line", "eV": {"r²SCAN": 0.06, "HSE06": 0.07, "PBEsol": 0.09}, "initial-state_part_in_r²SCAN_eV": -0.04, "final-state_part_in_r²SCAN_eV": 0.1}], "in_r²SCAN": {"bader_charge_without_and_with_the_hole_e": [1.9, 2.33], "correction_for_the_hole's_images_already_included_eV": 1.68}}], "agreement_of_the_functionals": {"shifts_whose_sign_they_agree_on": 5, "shifts_whose_sign_they_disagree_on": 0, "other_shifts_within_0.1_eV_of_zero_in_one_or_more": 1, "their_mean_span": "0.12 eV, or 5% of the shifts' mean size"}, "clean_face's_top_atoms'_binding_energies_in_r²SCAN_eV": ["O bonded to 3 In, 0.0 Å deep: 534.11", "In bonded to 6 O, 0.8 Å deep: 448.85", "In bonded to 6 O, 1.1 Å deep: 449.18", "In bonded to 5 O, 0.9 Å deep: 449.55", "O bonded to 4 In, 1.8 Å deep: 534.76", "O bonded to 3 In, 0.4 Å deep: 534.51", "O bonded to 3 In, 0.5 Å deep: 534.94"], "structure": {"about": "In Å, with z along the outward normal. The atoms with lines are numbered, and the rest of the species and the slab's nearest atoms follow.", "cell_ang": [[14.324, 0.0, 0.0], [-7.162, 12.405, 0.0], [0.0, 0.0, 21.0]], "atoms": ["Mo1 0.00 0.00 0.00", "F2 -1.64 -0.61 -1.30", "F3 0.57 1.50 0.92", "In4 -0.49 1.73 -2.87", "O5 0.88 0.22 -1.57", "In6 3.04 1.55 -2.83", "F -1.47 0.09 1.12", "F -0.18 -1.84 0.13", "F -1.03 1.63 -0.82", "F 1.58 -0.55 0.82", "O -2.40 2.20 -3.58", "O 4.61 0.46 -1.96", "O 3.00 3.48 -1.94", "O -0.59 -0.18 -3.80", "O 1.32 2.33 -3.87", "O -0.51 3.85 -2.48", "O 4.60 2.44 -4.02", "In -2.10 -1.71 -3.10", "O 2.83 -0.33 -3.95", "In 1.14 -1.45 -3.17", "O -0.34 -2.74 -2.57", "O -3.88 -0.62 -3.37", "In 4.75 4.25 -2.87", "In 6.29 1.34 -3.03", "In 4.40 -1.43 -2.88", "In -2.48 4.40 -2.79", "In 1.42 4.48 -3.00", "O 2.71 -2.60 -2.32"]}, "run_times": ["the ground state of a slab in VASP, in PBEsol and then r²SCAN and then HSE06, with its answer to a field (127 atoms): 3,903 s on 16 vCPUs (AMD EPYC).", "a core hole of a slab in VASP, in PBEsol and then r²SCAN and then HSE06, 6 runs (127 atoms): 2,801 to 3,981 s each on 16 vCPUs (AMD EPYC, Intel Xeon)."]}